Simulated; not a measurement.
{"formula": "Pd6Cu5Sn", "space_group": "Cmmm", "property": "orbital make-up of the electronic states", "method": {"name": "r²SCAN, with Löwdin's projections of the states", "program": "our DFT code", "known_error": "In our tests on 61 crystals, our DFT code and VASP agreed within 0.05 eV on a centre and 1 point on a share nine times in ten, but another choice of orbitals often changes a share by 10 to 60% of itself, and typically moves a centre by 0.1 eV, or by 0.3 for an early metal's d and 0.7 for a metal's p."}, "notes": ["Our DFT code projects the states on free atoms' orbitals, made orthogonal by Löwdin's method, and our own script averages over energy, so counts and shares are approximate.", "A shell's centre is the mean energy of the middle 80% of its filled states, over all its element's atoms, and its marks are the means around their 10% and 90% points. Its count includes its share of the bonds, so a formally empty shell has one too.", "Energies are from the Fermi level, and states are counted down to −12 eV, or −17 for Sn 5s and Sn 5p. A shell may have gaps between its marks, so its centre is a mean and needn't be a level. Weight in a distant band can pull a mark far out, and the centre too.", "Densities of states are of both spins, and are converged to about 5%, except beside narrow peaks and in dips. Those at the Fermi level are averaged over about 0.1 eV, so beside a steep edge they take in its tail.", "The rest of the states lies in shells that aren't named, such as most elements' outer s, or in no orbital, as between the atoms. Most metals' empty p shells aren't projected on, so their neighbours' counts and shares take in part of that weight.", "These states are calculated without spin–orbit coupling, which would split Sn 5p."], "values": {"filled_shells": {"Pd 4d": {"electrons_per_atom": 9.5, "centre_eV": -3.09, "lower_mark_eV": -5.0, "upper_mark_eV": -1.2}, "Cu 3d": {"electrons_per_atom": 9.8, "centre_eV": -2.26, "lower_mark_eV": -4.0, "upper_mark_eV": -1.2}, "Sn 5s": {"electrons_per_atom": 1.3, "centre_eV": -8.52, "lower_mark_eV": -9.9, "upper_mark_eV": -2.2}, "Sn 5p": {"electrons_per_atom": 2.7, "centre_eV": -4.52, "lower_mark_eV": -6.5, "upper_mark_eV": -1.1}}, "states_at_the_fermi_level_per_eV_per_atom": 0.22, "mean_states_per_eV_per_atom_in_ranges_from_the_fermi_level": {"−1.5 to 0 eV": 1.18, "−0.3 to 0 eV": 0.23, "0 to 0.3 eV": 0.3, "0 to 1.5 eV": 0.31}, "shares_at_the_fermi_level_percent": {"Pd 4d": 36, "Cu 3d": 20, "Sn 5p": 14, "Sn 5s": 2, "the rest": 28}, "states_at_the_fermi_level_per_eV_per_atom_of_its_element": {"Pd 4d": 0.16, "Cu 3d": 0.11, "Sn 5s": 0.054, "Sn 5p": 0.38}}, "structure": {"cell": {"a": 4.289, "b": 12.827, "c": 6.055}, "sites": [["Pd", "4k", 0, 0, 0.2424], ["Pd", "8n", 0, 0.3311, 0.2445], ["Cu", "2b", 0.5, 0, 0], ["Cu", "4i", 0, 0.1663, 0], ["Cu", "4j", 0, 0.1705, 0.5], ["Sn", "2c", 0.5, 0, 0.5]], "relaxed_in": "r²SCAN", "starting_structure": "a calculated one from the Open Quantum Materials Database"}, "ground_state": {"method": "r²SCAN", "program": "our DFT code", "energy_above_hull_meV_per_atom": 0, "magnetic_order": "none"}, "notes_on_the_results": {"notes": ["Within 1.5 eV of the Fermi level the density of states, per eV and atom and averaged over about 0.1 eV, is highest (3.29) at the lower end of that range. Within 1.5 eV of the Fermi level it is lowest (0.21) at −0.05 eV."]}, "run_times": {"this_property": ["Our DFT code, r²SCAN single point with density of states (12 atoms, 486 k-points, 2,816-point k-mesh for the density of states): 55 s on 16 vCPUs (AMD EPYC)."]}}